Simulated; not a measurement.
{"formula": "CsHgIBr2", "space_group": "P2_1/m", "property": "Bader charges", "method": {"name": "r²SCAN+rVV10, with Bader's analysis of the density", "program": "our DFT code", "known_error": "In our tests on over 100 crystals, our DFT code's and VASP's mean charges of an element differed by 0.01 e in the median, and by about 0.3 e at most, in perchlorates, where our DFT code's match a calculation with all the electrons."}, "notes": ["A Bader charge is not an oxidation state: in a salt it's usually smaller, and in an alloy it also counts how the atoms share the space.", "Our own script averages the atoms' charges, and gives any maximum of the density on a bond between two like atoms of a non-metal or metalloid to those atoms.", "The values leave out spin–orbit coupling.", "The remaining notes are on the crystal's structure and ground state.", "The gap of a halide in r²SCAN+rVV10 is typically 25 to 35% too narrow, by our tests.", "With spin–orbit coupling a gap in r²SCAN+rVV10 is usually too narrow, so it needn't be nearer the real one than the gap without."], "caution": "The crystal's structure or ground state is in some doubt; see the notes after the results.", "structure": {"cell": {"a": 7.879, "b": 6.153, "c": 7.676, "beta": 92.01}, "sites": [["Cs", "2e", 0.2204, 0.25, 0.2405], ["Hg", "2e", 0.4248, 0.25, 0.7529], ["I", "2e", 0.0862, 0.25, 0.733], ["Br", "2e", 0.6462, 0.25, 0.0161], ["Br", "2e", 0.643, 0.25, 0.5032]], "relaxed_in": "r²SCAN+rVV10", "starting_structure": "a calculated one from the Alexandria database"}, "values": {"mean_charges_e": {"Cs": 0.84, "Hg": 0.57, "I": -0.33, "Br": -0.54}, "mean_basin_volumes_Å3": {"Cs": 38.2, "Hg": 24.8, "I": 49.8, "Br": 36.4}}, "ground_state": {"method": "r²SCAN+rVV10", "program": "our DFT code", "energy_above_hull_meV_per_atom": 13, "magnetic_order": "none"}, "notes_on_the_results": {"notes": ["The remaining notes are on the crystal's structure and ground state.", "The crystal's relaxation moved far from the starting structure."]}, "run_times": {"this_property": ["Our DFT code, r²SCAN+rVV10 single point with Bader charges (10 atoms, 120 k-points): 8 s on 16 vCPUs (AMD EPYC)."]}}